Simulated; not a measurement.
{"formula": "KNaNdTaO5", "space_group": "P4/nmm", "property": "point defect", "of": {"defect": "F on O's site", "site": ["O", "8j", 0.0201, 0.0201, 0.6726]}, "method": {"name": "HSE06 supercell at one k-point, with the atoms held where r²SCAN left them after a search in PBEsol, and corrected for its size", "program": "VASP 6.6.1, with our DFT code for the band gap and the permittivities, and pydefect 0.10.1 for the correction"}, "notes": ["Only the nearest neighbours are listed, so longer bonds may be left out.", "In such a compound of Ta, HSE06's gap may be too wide as well as too narrow, and the levels' depths err with it.", "The remaining notes are on the crystal's structure and ground state.", "Nd is calculated as trivalent, with its 4f electrons held in the core, so their moment and levels are left out. Its PAW file is pslibrary's, regenerated with an added f projector that was set by agreement with VASP.", "The gap in r²SCAN is usually too narrow, but the 4f levels that are left out, above all Pr's and Tb's, can really lie inside a wide gap, and make the real one narrower still.", "The ground state's values with spin–orbit coupling are our DFT code's without it, plus the changes that VASP finds in r²SCAN, since our DFT code can't add it with our PAW files that hold 4f electrons in the core."], "caution": "Some of these results are doubtful; see the notes after them.", "values": {"host_band_gap_eV": 4.97, "stable_charges": [1, 0], "further_charges_may_be_stable": true, "transition_levels": [{"charges": "+1/0", "above_valence_band_eV": null, "below_conduction_band_eV": null}]}, "structure": {"origin_choice": 2, "cell": {"a": 5.742, "c": 8.246}, "sites": [["K", "2a", 0.75, 0.25, 0], ["Na", "2c", 0.25, 0.25, 0.2409], ["Nd", "2b", 0.75, 0.25, 0.5], ["Ta", "2c", 0.25, 0.25, 0.7431], ["O", "2c", 0.25, 0.25, 0.9664], ["O", "8j", 0.0201, 0.0201, 0.6726]], "relaxed_in": "r²SCAN", "starting_structure": "a calculated one from the Materials Project"}, "ground_state": {"method": "r²SCAN", "program": "our DFT code", "energy_above_hull_meV_per_atom": 0, "magnetic_order_without_4f_moments": "none"}, "notes_on_the_results": {"notes": ["Charges from +1 to −1 were calculated, in a supercell of 72 atoms whose images lie 11.5 Å apart. There, at one mean-value k-point, away from Γ, VASP relaxed 13 defect structures with PBEsol, and then, with r²SCAN, the best at each charge that the defect held. A relaxation stops, often at its first step in the second functional, once it is predicted to gain under 4 meV more in the first or 8 meV in the second, and that gain is counted. One that runs out of steps may have up to 50 meV left. The size correction (after Kumagai and Oba) uses a static permittivity of 11.9 to 12.9 by axis. Of two sites it is on the one that is lowest at a charge of +1, by 1.12 eV in PBEsol. Its other charges were started only there, and on another site its levels may differ.", "VASP then ran HSE06 on four of the defect's structures and on the perfect cell, with the atoms held. Those are the states that were stable in r²SCAN or might become so, and the hybrid hasn't tested any other charge. The valence-band top is the perfect cell's highest level, moved by r²SCAN's step from its k-point to the true top, and the gap of 5.0 eV is HSE06's by our DFT code. These values leave out spin–orbit coupling, which hardly changes the ground state's gap. The 4f electrons of Nd are held in the core, so any band edge, level or trapping that they would bring is left out.", "As the Fermi level rises through the gap, the defect's charge goes from +1 to 0. (+1/0) isn't settled: at a charge of 0, the study in r²SCAN, with self-interaction taken out, traps its electron, and the hybrid binds it less than that study does, and by under 0.6 eV if at all, on a structure from that study. Whatever that state's energy, the charges +1 and −1 cross 4.86 eV above the valence-band top and 0.11 eV below the conduction-band bottom, so the donor level is at least that deep. It isn't known whether the defect can turn negative.", "Counting from the valence-band top, the study from r²SCAN's energies, in the same gap, has (+1/0) at 4.38 eV. That study's energy at a charge of 0 isn't plain r²SCAN's, whose self-interaction tends to spread a carrier. The trapped electron's energy is taken from its orbital, as calculated in the same structure without that carrier.", "At a charge of +1, it has 1 Ta at 2.16 Å, 1 Na at 2.19 Å, 2 O at 2.62 Å and 2 Nd at 2.79 Å, where O had 1 Ta at 1.96 Å, 1 Na at 2.31 Å, 2 Nd at 2.48 Å and 2 O at 2.64 Å, and lies 0.3 Å off the site.", "With self-interaction taken out, the study in r²SCAN traps an electron 0.59 eV from the conduction-band bottom, at a charge of 0. Methods can differ by half an eV or more on such a carrier, even on one structure.", "At a charge of −1 the extra electrons spread widely from each of the search's usual starting structures that settled in PBEsol, whose conduction band lies too low. So four distorted starting structures were relaxed again at a k-point where that band lies 0.46 eV higher. The lowest structure that kept those electrons localised was relaxed in r²SCAN at the usual k-point, and kept them there too.", "These further numbers aren't settled. A state at a charge of 0 isn't counted, since a carrier is bound less than in r²SCAN with its self-interaction taken out. If it is counted, then by HSE06's own states, at +1, 0 and −1, (+1/0) lies 0.26 eV below the conduction-band bottom.", "No starting structure put a second electron into the first one's distortion, so a state with two may lie lower than any here, which would deepen its level or add one."], "on_the_method": {"known_error": "Twenty donors' levels were 0.13 eV from measured ones on average, but the eight deeper than 0.1 eV were 0.3 off and the worst 1.2."}}, "run_times": {"this_property": ["Our DFT code, r²SCAN single point (18 atoms, 36 k-points): 5 s on 4 vCPUs (AMD EPYC).", "Our DFT code, HSE06 single point (18 atoms, 32 k-points): 19 s on 16 vCPUs (AMD EPYC).", "Our DFT code, r²SCAN single point with band energies (18 atoms, 64 k-points, bands at 4 k-points): 15 s on 4 vCPUs (Intel Xeon).", "Our DFT code, r²SCAN DFPT Γ-point phonons, permittivity and Born charges with their ground state (18 atoms, 36 k-points): 2.6 min on 16 vCPUs (AMD EPYC).", "pydefect, finite-size charge corrections, 18 runs: 2 to 4 s each on 4 vCPUs, summing to 46 s.", "Its runs, timed or not, include those on the perfect crystal, and the semilocal search for the defect's structures."]}}